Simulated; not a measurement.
{"formula": "ScZrTe", "space_group": "P4/nmm", "property": "band gap", "method": {"name": "HSE06, without phonons or spin–orbit coupling", "program": "our DFT code", "known_error": "In our tests HSE06 closed several narrow gaps, of up to 0.3 eV, and an optical one of 0.75 eV. A zero can also be false where the real crystal has a lower symmetry."}, "notes": ["The calculation keeps the crystal's symmetry, so it could miss a gap that needs orbitals or charges to order, or atoms to pair."], "values": {"band_gap_eV": 0.0, "band_gap_with_spin_orbit_eV": null}, "structure": {"origin_choice": 2, "cell": {"a": 4.12, "c": 8.067}, "sites": [["Sc", "2c", 0.25, 0.25, 0.3633], ["Zr", "2a", 0.75, 0.25, 0], ["Te", "2c", 0.25, 0.25, 0.7256]], "relaxed_in": "r²SCAN", "starting_structure": "a calculated one from the Alexandria database"}, "ground_state": {"method": "r²SCAN", "program": "our DFT code", "energy_above_hull_meV_per_atom": 68, "band_gap_eV": 0.0, "band_gap_with_spin_orbit_eV": 0.0, "magnetic_order": "none"}, "repeats": [{"of": "relaxation and ground state", "report": ["Where the record gives no value, any figure that this repeat has for it isn't a value either.", "VASP relaxed ScZrTe again in r²SCAN, from our DFT code's structure but with its own starting spins, with VASP's own PAW files and energies of the elements. Our DFT code's values are in brackets.", "It has space group P4/nmm, with a = 4.119 Å (4.120 Å), c = 8.046 Å (8.067 Å), and no atom shifted by more than 0.016 Å within the cell.", "Formation energy: −0.826 eV per atom (−0.826).", "Volume: 22.76 Å³ per atom (22.82).", "Gap in r²SCAN: 0.00 eV (0.00).", "VASP gave no result for the gap in HSE06, so that hasn't been repeated."], "run_times": {"this_calculation": ["The learned potential PET-OMat, finite-difference Hessian to precondition DFT's relaxation (6 atoms): 10 s on 4 vCPUs (AMD EPYC)."]}}], "notes_on_the_results": {"notes": ["HSE06 with spin–orbit coupling wasn't run, since so plain a metal would have no gap with it either."]}, "run_times": {"this_property": ["Our DFT code, HSE06 single point with band energies (6 atoms, 128 k-points, bands at 5 k-points): 19 s on 16 vCPUs (AMD EPYC)."]}}